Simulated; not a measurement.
{"title": "GeCl₄(g) → GeCl₃* + Cl*, at the two atoms of one dimer (bare Ge and bare Ge) on otherwise Cl-covered Ge(001)-2×1", "sort": "dissociative adsorption", "process": "epitaxy on Ge from the vapour, or its doping, pretreatment or contamination", "equation": "GeCl₄(g) → GeCl₃* + Cl*", "surface": "Cl-covered Ge(001)-2×1: rows of dimers, eight to a cell. Each dangling bond bears Cl, except at the reacting site. The site is the two atoms of one dimer (Ge and Ge), which are bare. What it costs to uncover a site isn't counted. In the equation, * marks a group on the surface.", "molecules": ["germanium tetrachloride"], "series": [{"series": "dissociative adsorption, as the cover of the other sites changes (reaction: GeCl₄(g) → GeCl₃* + Cl*; crystal: Ge; face: (001)-2×1; at the two atoms of one dimer (bare Ge and bare Ge))", "what_changes": "the cover of the other sites", "here": "Cl"}, {"series": "dissociative adsorption, as the crystal changes (reaction: GeCl₄(g) → GeCl₃* + Cl*; face: (001)-2×1; cover of the other sites: Cl; site: the two atoms of one dimer)", "what_changes": "the crystal", "here": "Ge, at the two atoms of one dimer (bare Ge and bare Ge)"}, {"series": "dissociative adsorption, as the reaction changes (crystal: Ge; face: (001)-2×1; cover of the other sites: Cl; at the two atoms of one dimer (bare Ge and bare Ge))", "what_changes": "the reaction", "here": "GeCl₄(g) → GeCl₃* + Cl*"}], "method": {"slab": "The slab has 7 atomic layers, and was built at the bulk's r²SCAN+rVV10 lattice constants. Its lowest two layers are held, as is the underside's ending of H. The top's reconstruction and cover were chosen, and weren't tested against others. For this record DFT relaxed all but the 64 held atoms of the slab's 158 (Ge₁₁₂H₃₂Cl₁₄), in a periodic cell of 16.00 by 16.00 Å at 90° (2.56 nm²) that is 30 Å high.", "dft": "Plane-wave PAW DFT in our DFT code, with a cutoff of 510 eV (around which the plane waves fade out), the single k-point (0.25, 0.25), Gaussian smearing of 0.02 eV and a dipole correction. Each gas is one molecule in a box, at the same cutoff. Structures were converged on r²SCAN+rVV10's own forces, to 0.03 eV/Å unless a doubt says otherwise, by our optimiser, in which a learned potential only chooses the next point. Each energy is then a single point with a search for lower electronic states, magnetic ones included. The values in HSE06-D3(BJ), rev-vdW-DF2 and RPBE are such single points on r²SCAN+rVV10's structures, and not those methods' own minima or saddles. RPBE has no dispersion term, so can put a state that dispersion binds, as it does a large adsorbed molecule, far too high.", "search": "Paths were searched with the potential PET-MAD (PET-MAD-S 1.6, learned from r²SCAN without spin), with D3(BJ) added. From 2 choices of reacting atoms it relaxed 100 poses with the bonds half made, tried to climb from 6 of them to saddles, and drove the bonds from 10 other starts, and found 6 paths, repeats included. One of the lowest paths was then tried in DFT. Each saddle has a negative curvature in DFT, and was followed down on both sides. A lower path, or another reaction altogether, may exist. Any barrier between the gas and the path's start wasn't searched for in DFT.", "clusters": "A value “on a cluster” is the slab's in HSE06-D3(BJ), plus the named method's less HSE06-D3(BJ)'s on H12Cl4Ge10, which is cut from each structure around the reacting atoms, with H on its 12 cut bonds. A gas is its own cluster. Those runs are our DFT code's, all-electron and scalar-relativistic, with the functionals in x2c-TZVPPall with added diffuse functions, and with no counterpoise correction. Whatever the cluster leaves out, such as most of a molecule's binding by dispersion, stays the hybrid's. As a test of the cut, the change from r²SCAN+rVV10 to HSE06-D3(BJ) in the barrier differs by 0.02 eV between cluster and slab, or 4% of that value.", "zero_point_terms": "They are harmonic, from the vibrations of 11 atoms at and around the reacting bonds, with all the others held. Each is for r²SCAN+rVV10's own states, and needn't suit a method whose value is between others.", "warnings": "The optimiser's points go through the program's interface for dynamics, which can warn of a trajectory's energy whenever the search jumps to an unrelated structure. A real change of electronic state at a given structure shows against its single point, and is then listed as a doubt."}, "known_errors": ["This sort of step missed our check against measurements. Against 3 measured activation energies of hydrides' and HCl's sticking on Si(001) and Ge(001), with zero-point terms added and the lowest of our mechanisms for each, r²SCAN+rVV10 was off by 0.33 eV on average (98% of their mean size), and too low in each. On the same structures the error was 0.26 eV (77%) in HSE06-D3(BJ), 0.21 eV (62%) in rev-vdW-DF2, 0.19 eV (57%) in RPBE. An apparent activation energy of sticking is only a rough measure of the saddle's energy from the gas.", "In 94 random steps of this kind, a second search with two to four times the tries found a path more than 0.1 eV lower, or one with no barrier, in 6, where barriers averaged 1.0 eV. Six slower ones hadn't ended, and neither search can find a mechanism that wasn't among its routes.", "On our structures, mostly of non-metals, VASP's single points repeated 133 of r²SCAN+rVV10's barriers to 0.008 eV on average (1% of their mean size), and 159 reaction energies to 0.012 eV (1%). A finer k-mesh moved such values by under 0.01 eV on average (under 1%), and by 0.17 eV at most.", "Energies are electronic ones, extrapolated to no smearing, with no zero-point, thermal or entropy terms and no spin–orbit coupling. They hold for this slab and coverage, and the slab's size wasn't varied for this case."], "reacting_bonds": {"site_and_mechanism": "GeCl₃ goes to a surface Ge atom and Cl to the other", "bonds_to_form": ["Ge159–Ge12", "Cl160–Ge11"], "bonds_to_break": ["Ge159–Cl160"]}, "outcome": "One saddle was found on the path.", "values": [{"quantity": "barrier", "definition": "The energy of the saddle less that of the path's start.", "eV": {"r²SCAN+rVV10": 0.53, "HSE06-D3(BJ)": 0.56, "rev-vdW-DF2": 0.54, "RPBE": 0.62, "ωB97M-V on a cluster": 0.8}, "agreement": "The slab's 3 methods with dispersion span 0.03 eV, or 6% of r²SCAN+rVV10's value.", "zero_point_term_to_add_eV": {"r²SCAN+rVV10": -0.01}}, {"quantity": "saddle's energy from the gas", "definition": "The energy of the saddle less that of the reactants apart. It's negative where the saddle lies below the gas's level.", "eV": {"r²SCAN+rVV10": -0.14, "HSE06-D3(BJ)": -0.26, "rev-vdW-DF2": -0.08, "RPBE": 0.9, "ωB97M-V on a cluster": 0.0}, "agreement": "The slab's 3 methods with dispersion agree on the sign, and span 0.18 eV, or 129% of r²SCAN+rVV10's value. RPBE, without dispersion, has the opposite sign to r²SCAN+rVV10.", "zero_point_term_to_add_eV": {"r²SCAN+rVV10": 0.01}}, {"quantity": "reverse barrier", "definition": "The energy of the saddle less that of the path's end.", "eV": {"r²SCAN+rVV10": 1.72, "HSE06-D3(BJ)": 1.76, "rev-vdW-DF2": 1.41, "RPBE": 1.2, "ωB97M-V on a cluster": 1.93}, "agreement": "The slab's 3 methods with dispersion span 0.35 eV, or 20% of r²SCAN+rVV10's value.", "zero_point_term_to_add_eV": {"r²SCAN+rVV10": -0.02}}, {"quantity": "largest rise", "definition": "Each method's own largest rise from one state to a later one, between the reactants and the products, among the states that it calculated. In r²SCAN+rVV10 it's from the path's start to the saddle.", "eV": {"r²SCAN+rVV10": 0.53, "HSE06-D3(BJ)": 0.56, "rev-vdW-DF2": 0.54, "RPBE": 0.9, "ωB97M-V on a cluster": 0.8}, "agreement": "The slab's 3 methods with dispersion span 0.03 eV, or 6% of r²SCAN+rVV10's value.", "zero_point_term_to_add_eV": {"r²SCAN+rVV10": -0.01}}, {"quantity": "adsorption energy", "definition": "The energy of the path's start less that of the reactants apart. It's negative where the gas binds, before it reacts. Only places near the reacting sites were searched.", "eV": {"r²SCAN+rVV10": -0.67, "HSE06-D3(BJ)": -0.81, "rev-vdW-DF2": -0.61, "RPBE": 0.28, "ωB97M-V on a cluster": -0.79}, "agreement": "The slab's 3 methods with dispersion agree on the sign, and span 0.20 eV, or 30% of r²SCAN+rVV10's value. RPBE, without dispersion, has the opposite sign to r²SCAN+rVV10.", "zero_point_term_to_add_eV": {"r²SCAN+rVV10": 0.02}}, {"quantity": "reaction energy", "definition": "The energy of the path's end less that of the reactants apart. It's negative where the step releases energy. The product is the minimum in which this path ends, and may not be the lowest.", "eV": {"r²SCAN+rVV10": -1.86, "HSE06-D3(BJ)": -2.01, "rev-vdW-DF2": -1.48, "RPBE": -0.31, "ωB97M-V on a cluster": -1.93}, "agreement": "The slab's 3 methods with dispersion agree on the sign, and span 0.53 eV, or 28% of r²SCAN+rVV10's value. RPBE, without dispersion, has the same sign as r²SCAN+rVV10.", "zero_point_term_to_add_eV": {"r²SCAN+rVV10": 0.03}}], "rate_constants": {"about": "log₁₀ of rates in s⁻¹ over one saddle at one site, by harmonic transition-state theory. Each takes its method's energies, and r²SCAN+rVV10's quantum vibrations of the atoms that the zero-point terms cover, with those under 50 cm⁻¹ raised to that. The spread is that of the methods with dispersion. It isn't the whole error, since tunnelling, other paths, anharmonic motion and the other atoms' entropy are left out. None is given where a barrier is too low for the theory, or from a molecule that the method binds by under 3kT. They haven't been checked against measurements, and aren't rates of growth or etching.", "tables": [{"of": "From the gas over the saddle. It's for a free site and an ideal gas at 1 Torr, and holds while adsorbed molecules mostly desorb again. None is given where they would mostly fill the site.", "rates": [{"celsius": 300, "log10_per_second": {"r²SCAN+rVV10": 1.7, "HSE06-D3(BJ)": 2.7, "rev-vdW-DF2": 1.1, "RPBE": -7.4, "ωB97M-V on a cluster": 0.4}, "spread_in_decades": 2.3}, {"celsius": 400, "log10_per_second": {"r²SCAN+rVV10": 1.7, "HSE06-D3(BJ)": 2.5, "rev-vdW-DF2": 1.2, "RPBE": -6.1, "ωB97M-V on a cluster": 0.6}, "spread_in_decades": 1.9}, {"celsius": 500, "log10_per_second": {"r²SCAN+rVV10": 1.6, "HSE06-D3(BJ)": 2.4, "rev-vdW-DF2": 1.2, "RPBE": -5.1, "ωB97M-V on a cluster": 0.7}, "spread_in_decades": 1.7}]}, {"of": "From the path's start over the saddle. The molecule can desorb instead, so this doesn't rank gases by how readily they react.", "rates": [{"celsius": 300, "log10_per_second": {"r²SCAN+rVV10": 7.6, "HSE06-D3(BJ)": 7.3, "rev-vdW-DF2": 7.5, "RPBE": null, "ωB97M-V on a cluster": 5.2}, "spread_in_decades": 2.4}, {"celsius": 400, "log10_per_second": {"r²SCAN+rVV10": 8.3, "HSE06-D3(BJ)": 8.1, "rev-vdW-DF2": 8.2, "RPBE": null, "ωB97M-V on a cluster": 6.3}, "spread_in_decades": 2.0}, {"celsius": 500, "log10_per_second": {"r²SCAN+rVV10": 8.8, "HSE06-D3(BJ)": 8.6, "rev-vdW-DF2": 8.7, "RPBE": null, "ωB97M-V on a cluster": 7.0}, "spread_in_decades": 1.8}]}, {"of": "Backwards from the path's end over the saddle.", "rates": [{"celsius": 300, "log10_per_second": {"r²SCAN+rVV10": -2.3, "HSE06-D3(BJ)": -2.6, "rev-vdW-DF2": 0.4, "RPBE": 2.2, "ωB97M-V on a cluster": -4.1}, "spread_in_decades": 4.5}, {"celsius": 400, "log10_per_second": {"r²SCAN+rVV10": 0.0, "HSE06-D3(BJ)": -0.4, "rev-vdW-DF2": 2.3, "RPBE": 3.8, "ωB97M-V on a cluster": -1.6}, "spread_in_decades": 3.9}, {"celsius": 500, "log10_per_second": {"r²SCAN+rVV10": 1.6, "HSE06-D3(BJ)": 1.3, "rev-vdW-DF2": 3.6, "RPBE": 5.0, "ωB97M-V on a cluster": 0.2}, "spread_in_decades": 3.4}]}]}, "states": {"about": "All of these are r²SCAN+rVV10's, unless a key names another method. An atom's number is its place in the cell, and a bonded neighbour is any atom within about 1.3 times the sum of the covalent radii, which at a saddle can be a mere contact. Energies count from the surface before the step, with any arriving gas far away. An imaginary wavenumber is from DFT's curvature along a direction that the optimiser's model gave, so its size is a lower limit. Bader's charges are left out where their basins were doubtful, and on a slab with covalent bonds between like atoms, where their signs can mislead. Löwdin's are on another scale, and are too positive by the electrons that their orbitals miss, as their mean shows. A slab's gap and edges are those of the whole thin slab at its k-points, surface states and underside included, so they aren't the material's own. Those points omit Γ, so they can overstate even the slab's gap, and serve only to compare states. Where a molecule has no bound empty level, its LUMO is a state of its box. The dipole is the whole cell's, and is positive where its positive end is on top.", "in_order": [{"state": "the surface before the step", "is": "a minimum", "bonded_neighbours_Å": {"Ge11": "Ge23 2.43, Ge27 2.44, Ge12 2.53", "Ge12": "Ge11 2.53, Ge28 2.53, Ge24 2.53"}, "loewdin_charges_e": {"Ge11": 0.26, "Ge12": 0.01, "mean of all atoms": 0.03}, "gap_eV": {"r²SCAN+rVV10": 1.1, "HSE06-D3(BJ)": 1.51}, "band_edges_from_the_vacuum_eV": {"r²SCAN+rVV10": {"highest_filled": -6.46, "lowest_empty": -5.36}, "HSE06-D3(BJ)": {"highest_filled": -6.7, "lowest_empty": -5.19}}, "dipole_e_Å": -1.9}, {"state": "the arriving gas", "is": "a molecule of GeCl₄", "lengths_Å": {"Ge159–Cl160": 2.11}, "bonded_neighbours_Å": {"Ge159": "Cl160 2.11, Cl161 2.11, Cl162 2.11, Cl163 2.11", "Cl160": "Ge159 2.11"}, "loewdin_charges_e": {"Ge159": 1.06, "Cl160": -0.19, "mean of all atoms": 0.06}, "homo_lumo_gap_eV": {"r²SCAN+rVV10": 5.29, "HSE06-D3(BJ)": 6.33}}, {"state": "the path's start", "is": "a minimum", "energy_eV": -0.67, "lengths_Å": {"Ge159–Ge12": 4.17, "Cl160–Ge11": 2.61, "Ge159–Cl160": 2.2}, "bonded_neighbours_Å": {"Ge11": "Ge23 2.46, Ge27 2.46, Ge12 2.58, Cl160 2.61", "Ge12": "Ge28 2.53, Ge24 2.53, Ge11 2.58", "Ge159": "Cl163 2.10, Cl161 2.10, Cl162 2.10, Cl160 2.20", "Cl160": "Ge159 2.20, Ge11 2.61"}, "loewdin_charges_e": {"Ge11": 0.22, "Ge12": -0.04, "Ge159": 1.03, "Cl160": -0.09, "mean of all atoms": 0.03}, "gap_eV": {"r²SCAN+rVV10": 1.58, "HSE06-D3(BJ)": 1.99}, "dipole_e_Å": -1.41}, {"state": "the saddle", "is": "a saddle", "energy_eV": -0.14, "lengths_Å": {"Ge159–Ge12": 3.21, "Cl160–Ge11": 2.36, "Ge159–Cl160": 2.38}, "angles_deg": {"Cl160–Ge159–Ge12": 78, "Ge159–Cl160–Ge11": 106}, "imaginary_wavenumber_per_cm": 93, "bonded_neighbours_Å": {"Ge11": "Cl160 2.36, Ge23 2.44, Ge27 2.44, Ge12 2.50", "Ge12": "Ge11 2.50, Ge28 2.51, Ge24 2.52", "Ge159": "Cl161 2.11, Cl163 2.12, Cl162 2.14, Cl160 2.38", "Cl160": "Ge11 2.36, Ge159 2.38"}, "loewdin_charges_e": {"Ge11": 0.23, "Ge12": -0.07, "Ge159": 0.93, "Cl160": -0.06, "mean of all atoms": 0.03}, "gap_eV": {"r²SCAN+rVV10": 1.13, "HSE06-D3(BJ)": 1.59}, "dipole_e_Å": -1.77}, {"state": "the path's end", "is": "a minimum", "energy_eV": -1.86, "lengths_Å": {"Ge159–Ge12": 2.45, "Cl160–Ge11": 2.16, "Ge159–Cl160": 3.9}, "bonded_neighbours_Å": {"Ge11": "Cl160 2.16, Ge27 2.43, Ge23 2.44, Ge12 2.53", "Ge12": "Ge159 2.45, Ge24 2.47, Ge28 2.47, Ge11 2.53", "Ge159": "Cl163 2.13, Cl161 2.13, Cl162 2.15, Ge12 2.45", "Cl160": "Ge11 2.16"}, "loewdin_charges_e": {"Ge11": 0.33, "Ge12": -0.02, "Ge159": 0.81, "Cl160": -0.2, "mean of all atoms": 0.03}, "gap_eV": {"r²SCAN+rVV10": 1.74, "HSE06-D3(BJ)": 2.14}, "dipole_e_Å": -2.07}]}, "structures": {"about": "Positions in Å of the reacting groups and the atoms that hold them, with the vacuum along +z. The slab is periodic in its plane, so two bonded atoms may be printed a cell apart. The minima and saddles are r²SCAN+rVV10's.", "the path's start": "Ge11 9.04 8.00 15.15; Ge12 11.53 8.00 15.84; Ge23 8.10 6.00 14.07; Ge24 11.89 6.16 14.15; Ge27 8.10 10.00 14.07; Ge28 11.89 9.84 14.14; Ge159 8.96 8.00 19.13; Cl160 7.65 8.00 17.36; Cl161 10.14 9.73 19.05; Cl162 7.63 8.00 20.75; Cl163 10.14 6.27 19.04", "the saddle": "Ge11 8.90 7.99 15.13; Ge12 11.33 8.00 15.74; Ge23 8.09 5.96 14.05; Ge24 11.90 6.12 14.18; Ge27 8.08 10.04 14.09; Ge28 11.90 9.89 14.18; Ge159 10.13 7.95 18.72; Cl160 8.17 7.80 17.37; Cl161 10.65 9.99 18.78; Cl162 8.91 7.58 20.44; Cl163 11.72 6.58 19.00", "the path's end": "Ge11 8.65 8.02 15.27; Ge12 11.18 8.01 15.44; Ge23 8.08 5.97 14.08; Ge24 11.88 6.02 14.15; Ge27 8.10 10.03 14.03; Ge28 11.90 9.98 14.14; Ge159 11.39 7.75 17.86; Cl160 7.58 8.16 17.14; Cl161 10.64 9.45 18.91; Cl162 10.09 6.12 18.34; Cl163 13.31 7.26 18.65"}, "run_times": ["relaxations with the learned potential PET-MAD and D3(BJ) (158 atoms): 47 s on 8 vCPUs (AMD EPYC).", "r²SCAN+rVV10 relaxation in our DFT code, with the learned potential PET-MAD choosing the steps, 5 runs (158 to 163 atoms): 113 to 637 s each on 16 vCPUs (AMD EPYC, Intel Xeon).", "r²SCAN+rVV10 single point in our DFT code, with a search for lower electronic states, 8 runs (158 to 163 atoms): 208 to 1,119 s each on 16 vCPUs (AMD EPYC, Intel Xeon).", "search for the step's paths with the learned potential PET-MAD and D3(BJ) (163 atoms): 2,316 s on 16 vCPUs (AMD EPYC).", "r²SCAN+rVV10 relaxation of a molecule in our DFT code, with the learned potential PET-MAD choosing the steps (5 atoms): 18 s on 8 vCPUs (AMD EPYC).", "r²SCAN+rVV10 single point of a molecule in our DFT code, with a search for lower electronic states (5 atoms): 20 s on 8 vCPUs (AMD EPYC).", "r²SCAN+rVV10 search for saddles and their ends in our DFT code, with the learned potential PET-MAD choosing the steps (163 atoms): 1,876 s on 16 vCPUs (AMD EPYC).", "rev-vdW-DF2 single point of a molecule in our DFT code, with a search for lower electronic states (5 atoms): 14 s on 8 vCPUs (AMD EPYC).", "RPBE single point of a molecule in our DFT code, with a search for lower electronic states (5 atoms): 8 s on 8 vCPUs (AMD EPYC).", "HSE06-D3(BJ) single point of a molecule in our DFT code, with a search for lower electronic states (5 atoms): 18 s on 8 vCPUs (AMD EPYC).", "rev-vdW-DF2 single point in our DFT code, with a search for lower electronic states (158 atoms): 186 s on 16 vCPUs (AMD EPYC).", "RPBE single point in our DFT code, with a search for lower electronic states (158 atoms): 209 s on 16 vCPUs (AMD EPYC).", "HSE06-D3(BJ) single point in our DFT code, with a search for lower electronic states (158 atoms): 41 s on one H100.", "rev-vdW-DF2 single points on 3 structures in our DFT code, with a search for lower electronic states (163 atoms): 578 s on 16 vCPUs (AMD EPYC).", "RPBE single points on 3 structures in our DFT code, with a search for lower electronic states (163 atoms): 878 s on 16 vCPUs (Intel Xeon).", "HSE06-D3(BJ) single points on 3 structures in our DFT code, with a search for lower electronic states (163 atoms): 129 s on one H100.", "r²SCAN+rVV10 force constants by finite differences in our DFT code, 4 runs (158 to 163 atoms): 1,550 to 6,191 s each on 16 vCPUs (AMD EPYC, Intel Xeon).", "r²SCAN+rVV10 force constants by finite differences in our DFT code (5 atoms): 67 s on 8 vCPUs (AMD EPYC).", "single points of a molecule or a capped cluster in HSE06-D3(BJ), ωB97M-V, r²SCAN+rVV10, in a triple-zeta basis, in our DFT code, 2 runs (5 to 21 atoms): 5 to 43 s each on 8 vCPUs (AMD EPYC).", "single points of a molecule or a capped cluster in HSE06-D3(BJ), ωB97M-V, r²SCAN+rVV10, in a triple-zeta basis, in our DFT code, 3 runs (26 atoms): 52 to 90 s each on 16 vCPUs (AMD EPYC, Intel Xeon, Intel Xeon 6975P-C)."]}